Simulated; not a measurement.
{"formula": "CoMn3O8", "space_group": "R-3m", "property": "one free layer's structure and bands, and the energy to peel it off the crystal", "method": {"name": "r²SCAN+U+rVV10 (U = 2.3 eV on Co and 1.7 eV on Mn), with HSE06 for the gap that is marked so", "program": "dft", "known_error": "Layers with moments or a Hubbard U are all but untested against measurement, and in our tests of r²SCAN+rVV10 on others its exfoliation energies lay within the wide scatter of measurements for three crystals and 35% under the one measurement for a fourth, the gaps of 11 monolayers were on average a fifth narrower than tunnelling spectra give on a substrate (which itself narrows them), and the ionisation energies of three dichalcogenides were within 0.15 eV of the usual values on a substrate, so that with the narrow gaps their affinities came out 0.4 to 0.6 eV too large, while wide-gap BN's ionisation energy was 1.5 eV too small. Those tests were all without HSE06."}, "notes": ["Those differ slightly, which adds to the error of any difference between the runs, and can by itself fail a check.", "The layer's gap and levels depend on the Hubbard U, and on the program: in our tests on three such layers, two programs' gaps differed by 0.03 to 0.5 eV.", "The layer's values leave out spin–orbit coupling.", "The free layer keeps the order of spins that it has within the crystal, and no other was tried.", "The shortest contact between the crystal's layers is O–O.", "The layer was relaxed with about 14 Å of vacuum between its images, keeping its symmetry, and wasn't tested for distortions or unstable vibrations. Its cell is converged to about 0.3% by its stress, with any steps made between relaxations in fixed cells.", "The space group and the ground state are the bulk crystal's, as are the sizes of the errors in the later notes, though their warnings about the method hold for the layer too.", "The remaining notes are on the crystal's structure and ground state.", "In our tests on oxides, the gap in r²SCAN with a U missed measured ones by 0.5 eV on average, and was about as often too wide as too narrow.", "r²SCAN+U+rVV10 can choose the wrong magnetic order, or give one to a crystal that really has none."], "caution": "Some of these results are doubtful; see the notes after them.", "values": {"exfoliation_energy_meV_per_Å2": 21.7, "exfoliation_energy_meV_per_atom": 51, "layer_band_gap_eV": 1.97, "layer_gap_is_direct": false, "layer_least_direct_gap_within_one_spin_eV": 2.1, "layer_valence_top_at": "K", "layer_conduction_bottom_at": "M", "layer_band_gap_hse06_eV": 3.04, "layer_ionisation_energy_eV": 8.82, "layer_electron_affinity_eV": 6.85, "layer_magnetic_order": "ferromagnetic", "layer_net_moment_μB_per_formula_unit": 10.0, "layer_thickness_between_outermost_nuclei_Å": 1.9, "layer_strain_when_freed_percent": -0.2, "layer_spacing_in_the_crystal_Å": 4.4, "shortest_contact_between_layers_Å": 3.0}, "structure": {"free_layer": {"layer_group_in_its_standard_setting": "p-3m1", "cell": {"a": 5.689, "b": 5.689, "gamma": 120.0}, "columns": ["element", "x", "y", "height_Å", "moment_within_its_sphere_μB"], "atoms": [["Co", 0.0, 0.0, 0.0, 1.18], ["Mn", 0.0, 0.5, 0.0, 2.68], ["Mn", 0.5, 0.0, 0.0, 2.68], ["Mn", 0.5, 0.5, 0.0, 2.68], ["O", 0.3333, 0.6667, -0.952, -0.03], ["O", 0.3309, 0.1654, -0.946, -0.07], ["O", 0.8346, 0.1654, -0.946, -0.07], ["O", 0.8346, 0.6691, -0.946, -0.07], ["O", 0.1654, 0.3309, 0.946, -0.07], ["O", 0.1654, 0.8346, 0.946, -0.07], ["O", 0.6691, 0.8346, 0.946, -0.07], ["O", 0.6667, 0.3333, 0.952, -0.03]], "relaxed_in": "r²SCAN+U+rVV10 (U = 2.3 eV on Co and 1.7 eV on Mn)"}, "bulk_crystal": {"cell": {"a": 5.702, "c": 13.215}, "sites": [["Co", "3a", 0, 0, 0], ["Mn", "9e", 0.5, 0, 0], ["O", "6c", 0, 0, 0.2617], ["O", "18h", 0.1654, 0.8346, 0.0713]], "relaxed_in": "r²SCAN+U+rVV10 (U = 2.3 eV on Co and 1.7 eV on Mn)", "starting_structure": "a calculated one from the Alexandria database"}}, "ground_state": {"method": "r²SCAN+U+rVV10", "program": "dft", "energy_above_hull_meV_per_atom": 110, "magnetic_order": "ferromagnetic", "kind_of_order_is_decided_in_this_method": false}, "notes_on_the_results": {"notes": ["Where the edges lie is less sure than the gap, since other valleys may come close.", "In HSE06, by the DFT code, at the same positions and without spin–orbit coupling, the layer's gap is 3.04 eV. That is from a start with the d or f orbitals filled another way. From the usual start a spin shrank or turned over, and the run ended within 1 meV per atom of it, with no atom moved. The crystal's gap in HSE06 is 2.57 eV.", "Its electrons with a Hubbard U keep the orbitals that they fill in the crystal.", "The remaining notes are on the crystal's structure and ground state.", "Another structure of this formula, one from the Materials Project in space group P6_3mc, lies 9 meV per atom below the crystal.", "The magnetic order is undecided, since the lowest states are too close to rank with confidence.", "The gap depends on the order: in r²SCAN+U+rVV10 and on the same k-points, another state, with opposed spins and no net moment, has a gap that is 0.27 eV wider."]}, "run_times": {"this_property": ["r²SCAN+U+rVV10 single point, 7 runs (12 atoms, spin-polarised): from 10 s (96 k-points) to 29 s (16 k-points, cell with vacuum) on 4 vCPUs (AMD EPYC), summing to 2.3 min.", "r²SCAN+U+rVV10 single point (12 atoms, 96 k-points, spin-polarised): 11 s on 16 vCPUs (AMD EPYC).", "r²SCAN+U+rVV10 relaxation in a fixed cell, 3 runs (12 atoms, 16 k-points, spin-polarised, cell with vacuum, 4 steps): 11 to 20 s each on 16 vCPUs (AMD EPYC), summing to 49 s.", "r²SCAN+U+rVV10 single point with band energies, 2 runs (12 atoms, 16 k-points, bands at 33 k-points, spin-polarised, cell with vacuum): 25 to 26 s each on 16 vCPUs (AMD EPYC).", "HSE06 single point with band energies (12 atoms, 36 k-points, bands at 3 k-points, spin-polarised, cell with vacuum): 3.9 min on 16 vCPUs (AMD EPYC).", "PBEsol+U single point, 2 runs (12 atoms, 9 k-points, spin-polarised, cell with vacuum): 8 to 9 s each on 4 vCPUs (AMD EPYC).", "PBEsol+U search for the lowest filling of the orbitals (12 atoms, 9 k-points, spin-polarised, cell with vacuum, light settings): 33 s on 4 vCPUs (Intel Xeon).", "HSE06 single point with band energies (12 atoms, 36 k-points, bands at 3 k-points, spin-polarised, cell with vacuum): 44 s on 32 vCPUs (AMD EPYC).", "HSE06 single point with band energies (12 atoms, 4×4×4 k-mesh, bands at 3 k-points, spin-polarised): 53 s on 16 vCPUs (AMD EPYC).", "Together these used 2.4 vCPU-hours."]}}